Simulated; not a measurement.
{"formula": "RhPd5In6", "space_group": "Cmmm", "property": "orbital make-up of the electronic states", "method": {"name": "r²SCAN, with Löwdin's projections of the states", "program": "our DFT code", "known_error": "In our tests on 61 crystals, our DFT code and VASP agreed within 0.05 eV on a centre and 1 point on a share nine times in ten, but another choice of orbitals often changes a share by 10 to 60% of itself, and typically moves a centre by 0.1 eV, or by 0.3 for an early metal's d and 0.7 for a metal's p."}, "notes": ["Our DFT code projects the states on free atoms' orbitals, made orthogonal by Löwdin's method, and our own script averages over energy, so counts and shares are approximate.", "A shell's centre is the mean energy of the middle 80% of its filled states, over all its element's atoms, and its marks are the means around their 10% and 90% points. Its count includes its share of the bonds, so a formally empty shell has one too.", "Energies are from the Fermi level, and states are counted down to −12 eV, or −17 for In 5s and In 5p. A shell may have gaps between its marks, so its centre is a mean and needn't be a level. Weight in a distant band can pull a mark far out, and the centre too.", "Densities of states are of both spins, and are converged to about 5%, except beside narrow peaks and in dips. Those at the Fermi level are averaged over about 0.1 eV, so beside a steep edge they take in its tail.", "The rest of the states lies in shells that aren't named, such as most elements' outer s, or in no orbital, as between the atoms. Most metals' empty p shells aren't projected on, so their neighbours' counts and shares take in part of that weight.", "These states are calculated without spin–orbit coupling, which would split In 5p."], "structure": {"cell": {"a": 4.607, "b": 13.851, "c": 6.496}, "sites": [["Rh", "2a", 0, 0, 0], ["Pd", "2d", 0, 0, 0.5], ["Pd", "4i", 0, 0.3314, 0], ["Pd", "4j", 0, 0.3309, 0.5], ["In", "4l", 0, 0.5, 0.2466], ["In", "8n", 0, 0.1645, 0.2483]], "relaxed_in": "r²SCAN", "starting_structure": "a calculated one from the Alexandria database"}, "values": {"filled_shells": {"Rh 4d": {"electrons_per_atom": 8.5, "centre_eV": -2.23, "lower_mark_eV": -4.2, "upper_mark_eV": -0.7}, "Pd 4d": {"electrons_per_atom": 9.4, "centre_eV": -3.36, "lower_mark_eV": -4.9, "upper_mark_eV": -1.9}, "In 5s": {"electrons_per_atom": 1.0, "centre_eV": -6.85, "lower_mark_eV": -9.1, "upper_mark_eV": -2.9}, "In 5p": {"electrons_per_atom": 2.1, "centre_eV": -3.95, "lower_mark_eV": -7.7, "upper_mark_eV": -0.7}}, "states_at_the_fermi_level_per_eV_per_atom": 0.36, "mean_states_per_eV_per_atom_in_ranges_from_the_fermi_level": {"−1.5 to 0 eV": 0.42, "−0.3 to 0 eV": 0.41, "0 to 0.3 eV": 0.33, "0 to 1.5 eV": 0.27}, "shares_at_the_fermi_level_percent": {"In 5p": 41, "Pd 4d": 26, "Rh 4d": 17, "In 5s": 9, "the rest": 8}, "states_at_the_fermi_level_per_eV_per_atom_of_its_element": {"Rh 4d": 0.71, "Pd 4d": 0.22, "In 5s": 0.065, "In 5p": 0.29}}, "ground_state": {"method": "r²SCAN", "program": "our DFT code", "energy_above_hull_meV_per_atom": 15, "magnetic_order": "none"}, "notes_on_the_results": {"notes": ["Within 1.5 eV of the Fermi level the density of states, per eV and atom and averaged over about 0.1 eV, is highest (0.52) at −0.65 eV. Within 1.5 eV of the Fermi level it is lowest (0.20) at +1.10 eV.", "The remaining notes are on the crystal's structure and ground state.", "The crystal's relaxation began in space group P2/m with 12 atoms in the primitive cell, and ended within 0.03 Å of the higher symmetry of space group Cmmm."]}, "run_times": {"this_property": ["Our DFT code, r²SCAN single point with density of states (12 atoms, 240 k-points, 1,500-point k-mesh for the density of states): 56 s on 16 vCPUs (AMD EPYC)."]}}